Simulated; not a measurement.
{"material": "amorphous SiO₂/largely crystalline HfO₂ with an oxide layer of 50% Rb and 50% Sr, at 10.9×10¹⁴ cations/cm²", "family": "thinner and thicker dipole layers between amorphous silica and largely crystalline hafnia", "design": {"dopant": "Rb", "codopant": "Sr", "share": 50, "cations": 12}, "added_cations_1e14_per_cm2": {"Rb": 5.44, "Sr": 5.44}, "method": "Learned potentials made this structure. NEP89 quenched the two films, and PET-MAD relaxed them, and then, with every mass set to 25 u, melted the middle of the stack at 5000 K, held it at 3200 K for 4.5 ps, cooled it to 1400 K in 9 ps and then to 100 K, and relaxed it. r²SCAN at 500 eV (PAW, Γ point, dipole correction) then relaxed it for up to 12 steps, towards 0.12 eV/Å. Atoms tagged 0 stayed where the potentials put them, and those tagged 2 moved as one body. The undoped stacks' and crystalline oxides' values were calculated beforehand in the DFT code, with the same PAW files. A threshold shift is the vacuum step of a blank, which is the same stack with a layer of HfO₂, less this stack's. The blank's layer has as many cations as this one. What HSE06 adds to the blank is taken from a blank with eight. No cell was tested for whether bonds still join the silica to the hafnia.", "check_against_measurements": "At this dose the method failed its check. With La, Al and Y, mean shifts from the blank were 0.37 V off, where predicting no shift gives 0.29, though the three came out in the measured order. From the stack with no layer, which wasn't the check's zero, they were 0.20 V off. The measured values were interpolated or scaled from other doses, and the other elements and quantities are unchecked at this one. No measured shift was compared for Rb. Measured with Sr alone, in other stacks: the most negative of five caps of unknown dose (Kirsch et al., Applied Physics Letters, 2008), whose shifts were 0.25 to 0.6 V in size (Sivasubramani et al., VLSI Symposium 2007).", "limits": "There is no silicon channel, gate metal or fixed charge, and the layer was put at the interface by hand. The potentials have no explicit long-range electrostatics. PET-MAD's energies favour large dipoles more than r²SCAN's do, so it probably exaggerates differences between layers. The slab's free faces can set its gap. The melt's height is fixed by an assumed volume for each oxide, which the added thickness mostly repeats.", "note": "This is one small glass. Its step scatters from glass to glass by 0.6 to 1.2 V, depending on the layer, so only the mean of many is a prediction. A state's shares are as the DFT code divides it among the atoms, and another division would give other shares.", "zero_of_the_shifts": "The blank only adds HfO₂ to HfO₂, which should shift nothing, yet its vacuum step lies 0.41 ± 0.05 V from that of the stack with no layer, for an unknown cause. So the zero of these shifts is unsure by about that much, and those from the blank were mostly more negative than the measured ones.", "threshold_shift_of_all_cells_V": {"mean": -2.36, "standard_error": 0.113, "cells": 120, "mean_from_the_stack_with_no_layer": -1.944}, "r2SCAN": {"vacuum_step_hafnia_less_silica_eV": 0.118, "slab_gap_eV": 2.964, "highest_filled_state_shares": {"O": 0.89, "Si": 0.0, "Hf": 0.0, "Rb": 0.04, "Sr": 0.07}, "lowest_empty_state_shares": {"O": 0.62, "Si": 0.26, "Hf": 0.02, "Rb": 0.06, "Sr": 0.03}, "threshold_shift_V": -1.977, "largest_force_left_eV_per_angstrom": 0.522, "dopants": {"Rb": {"effective_coordination_number": 5.35, "oxygen_bond_angstrom": 2.866, "share_of_its_oxygens_on_Si": 0.8, "share_of_its_oxygens_on_Hf": 0.2}, "Sr": {"effective_coordination_number": 5.09, "oxygen_bond_angstrom": 2.52, "share_of_its_oxygens_on_Si": 0.44, "share_of_its_oxygens_on_Hf": 0.64}}, "Si_O_Si_bridges": 41, "oxygens_on_one_Si": 13, "O_O_bonds": 0}, "structure_from_the_learned_potentials": {"cell_angstrom": [10.5, 10.5, 31.0], "elements": "O Si O O O O Si O O O Si O O Si O O Si Si Si O O Si O O O Si Si O Si O O O Si O O Si Si O O Si O Si O Si O O O O Si Si O O Si O O Si O O Si O O O O O O O Si O O O Si O O O Hf O O O O O Hf O O Hf O O Hf O O O Hf O O O Hf O O O Hf O Hf O O O O O O O O O O O Hf O O Hf Hf Hf O O Hf O O Hf Hf Hf Hf Hf Hf Hf O O O Hf Hf Hf O O O O O O Hf O O Rb Rb O Rb Sr Sr O O O O O Rb Sr Sr Rb Rb Sr O O Sr", "tags": "010010001011001101110100101100110100100110001000000100100001011101101111112212221112112212212112212111222112122222112122222121222111111121111212111111111111111111111", "positions_angstrom": [[7.891, 5.193, 6.573], [8.236, 3.749, 10.204], [6.822, 0.282, 8.303], [1.609, 0.13, 8.253], [1.716, 1.73, 10.55], [0.536, 1.276, 6.132], [8.693, 3.921, 7.237], [8.406, 7.182, 8.274], [3.238, 6.244, 12.339], [0.491, 7.145, 8.166], [9.484, 5.528, 11.94], [7.935, 2.148, 10.048], [2.058, 3.404, 5.623], [9.74, 7.282, 9.213], [9.805, 6.31, 10.528], [4.946, 10.077, 10.225], [4.563, 2.6, 8.512], [4.264, 7.237, 11.729], [6.047, 4.999, 16.565], [5.684, 4.37, 12.986], [5.439, 8.671, 8.006], [9.222, 10.201, 10.249], [3.94, 5.146, 5.484], [1.858, 6.798, 5.894], [4.142, 7.332, 10.081], [4.308, 0.776, 6.183], [6.539, 5.348, 12.127], [0.107, 5.764, 13.042], [6.03, 9.64, 9.156], [7.02, 7.79, 6.1], [5.992, 10.405, 12.864], [10.091, 3.77, 14.667], [7.302, 1.797, 8.569], [9.945, 8.778, 9.838], [4.41, 7.724, 5.738], [0.564, 7.515, 6.57], [4.794, 10.166, 11.89], [9.622, 7.086, 5.942], [4.414, 2.258, 5.434], [3.113, 2.19, 11.326], [7.53, 9.496, 10.075], [1.221, 1.483, 9.056], [6.127, 2.892, 8.609], [3.434, 6.524, 6.22], [2.544, 3.158, 12.441], [3.928, 3.719, 7.557], [5.436, 10.142, 5.826], [4.317, 1.161, 7.774], [8.194, 6.815, 6.694], [3.628, 3.622, 5.968], [8.135, 2.38, 7.285], [9.557, 6.018, 15.696], [0.884, 2.815, 6.552], [3.536, 6.479, 7.83], [10.098, 0.935, 9.352], [1.424, 10.497, 6.631], [8.848, 4.271, 8.798], [2.868, 0.084, 5.895], [5.616, 8.594, 6.389], [6.988, 4.59, 10.725], [0.703, 9.109, 6.313], [4.044, 8.76, 12.267], [4.583, 4.314, 16.56], [3.7, 0.875, 12.036], [10.112, 3.799, 6.464], [3.971, 2.708, 10.026], [4.822, 6.753, 8.764], [1.507, 2.741, 8.068], [6.1, 5.989, 8.519], [8.061, 5.853, 12.614], [0.177, 5.333, 14.699], [5.849, 6.832, 11.946], [3.73, 8.464, 20.835], [8.288, 0.607, 20.033], [10.122, 0.596, 24.036], [8.374, 9.98, 23.75], [8.644, 8.405, 19.439], [6.622, 9.658, 25.561], [8.373, 7.256, 23.557], [8.37, 2.006, 23.55], [6.754, 4.6, 19.976], [9.011, 2.197, 16.774], [7.093, 4.559, 17.834], [4.871, 8.51, 25.138], [8.47, 5.887, 19.88], [10.306, 0.73, 21.753], [1.37, 8.512, 25.142], [1.37, 4.734, 23.752], [5.265, 3.264, 19.492], [4.871, 9.981, 23.747], [8.371, 3.257, 25.136], [6.678, 5.942, 21.863], [8.372, 4.731, 23.75], [10.168, 3.274, 21.784], [8.33, 7.368, 21.305], [3.122, 1.965, 25.506], [3.126, 7.216, 25.514], [5.238, 6.029, 19.602], [6.621, 5.845, 24.041], [4.968, 0.69, 19.979], [0.279, 2.222, 17.878], [0.984, 2.944, 19.661], [4.869, 4.733, 23.751], [6.618, 7.217, 25.509], [6.62, 1.965, 25.504], [8.432, 3.276, 19.823], [3.102, 3.25, 21.27], [4.867, 7.258, 23.554], [3.221, 0.695, 21.931], [4.869, 2.007, 23.55], [10.118, 1.964, 25.509], [1.371, 9.982, 23.749], [3.121, 0.596, 24.035], [1.368, 7.26, 23.56], [9.974, 8.491, 21.715], [8.365, 2.02, 21.422], [8.373, 8.51, 25.14], [10.091, 4.549, 20.195], [3.12, 9.658, 25.562], [1.368, 2.009, 23.552], [4.87, 3.257, 25.136], [10.123, 9.656, 25.565], [10.118, 7.214, 25.518], [1.247, 7.241, 21.264], [10.121, 5.847, 24.044], [1.416, 2.183, 21.5], [1.369, 3.26, 25.138], [6.623, 0.594, 24.034], [3.12, 5.848, 24.043], [9.923, 9.846, 20.12], [1.157, 5.832, 19.774], [3.016, 6.147, 21.918], [6.66, 3.283, 21.611], [8.766, 4.13, 16.408], [4.818, 6.844, 21.35], [4.872, 2.329, 21.274], [6.62, 4.406, 25.564], [6.374, 8.411, 21.159], [0.27, 0.392, 18.616], [10.112, 5.998, 21.845], [10.092, 4.396, 17.984], [10.12, 4.405, 25.566], [4.98, 9.905, 21.435], [3.119, 4.406, 25.566], [6.036, 6.604, 16.461], [7.228, 2.192, 13.564], [8.048, 8.642, 12.99], [9.42, 3.933, 11.383], [2.91, 10.121, 18.5], [10.332, 6.947, 17.99], [0.202, 2.169, 12.685], [1.634, 5.615, 15.226], [7.002, 4.229, 15.438], [1.982, 2.321, 17.058], [1.019, 8.486, 19.701], [9.42, 0.192, 11.76], [1.999, 5.216, 10.074], [3.551, 4.741, 14.154], [3.139, 4.226, 18.669], [4.931, 8.543, 15.023], [4.188, 1.62, 15.708], [6.404, 8.141, 18.308], [6.502, 0.741, 22.018], [5.727, 10.111, 17.179], [6.825, 1.423, 18.252]]}, "structure_after_r2SCAN": {"cell_angstrom": [10.5, 10.5, 31.0], "elements": "O Si O O O O Si O O O Si O O Si O O Si Si Si O O Si O O O Si Si O Si O O O Si O O Si Si O O Si O Si O Si O O O O Si Si O O Si O O Si O O Si O O O O O O O Si O O O Si O O O Hf O O O O O Hf O O Hf O O Hf O O O Hf O O O Hf O O O Hf O Hf O O O O O O O O O O O Hf O O Hf Hf Hf O O Hf O O Hf Hf Hf Hf Hf Hf Hf O O O Hf Hf Hf O O O O O O Hf O O Rb Rb O Rb Sr Sr O O O O O Rb Sr Sr Rb Rb Sr O O Sr", "tags": "010010001011001101110100101100110100100110001000000100100001011101101111112212221112112212212112212111222112122222112122222121222111111121111212111111111111111111111", "positions_angstrom": [[7.891, 5.193, 6.573], [8.289, 3.748, 10.22], [6.822, 0.282, 8.303], [1.609, 0.13, 8.253], [1.783, 1.615, 10.531], [0.536, 1.276, 6.132], [8.693, 3.921, 7.237], [8.406, 7.182, 8.274], [3.263, 6.025, 12.461], [0.491, 7.145, 8.166], [9.474, 5.525, 11.901], [7.962, 2.15, 10.026], [2.058, 3.404, 5.623], [9.74, 7.282, 9.213], [9.792, 6.3, 10.492], [4.899, 9.903, 10.221], [4.563, 2.6, 8.512], [4.198, 7.053, 11.772], [6.491, 4.06, 15.874], [5.757, 4.269, 13.006], [5.439, 8.671, 8.006], [9.244, 10.186, 10.303], [3.94, 5.146, 5.484], [1.858, 6.798, 5.894], [4.047, 7.083, 10.133], [4.308, 0.776, 6.183], [6.57, 5.304, 12.167], [0.15, 5.872, 12.927], [6.03, 9.64, 9.156], [7.02, 7.79, 6.1], [5.919, 10.033, 12.859], [10.581, 3.634, 14.256], [7.302, 1.797, 8.569], [9.941, 8.777, 9.819], [4.41, 7.724, 5.738], [0.564, 7.515, 6.57], [4.709, 9.932, 11.877], [9.622, 7.086, 5.942], [4.414, 2.258, 5.434], [3.153, 2.079, 11.303], [7.536, 9.577, 10.112], [1.221, 1.483, 9.056], [6.127, 2.892, 8.609], [3.434, 6.524, 6.22], [2.632, 3.036, 12.432], [3.928, 3.719, 7.557], [5.436, 10.142, 5.826], [4.317, 1.161, 7.774], [8.194, 6.815, 6.694], [3.628, 3.622, 5.968], [8.135, 2.38, 7.285], [9.679, 5.58, 15.528], [0.884, 2.815, 6.552], [3.536, 6.479, 7.83], [10.101, 0.923, 9.367], [1.424, 10.497, 6.631], [8.848, 4.271, 8.798], [2.868, 0.084, 5.895], [5.616, 8.594, 6.389], [7.012, 4.551, 10.755], [0.703, 9.109, 6.313], [3.838, 8.595, 12.204], [5.08, 3.302, 16.108], [3.776, 0.773, 12.024], [10.112, 3.799, 6.464], [4.016, 2.661, 10.034], [4.782, 6.61, 8.818], [1.507, 2.741, 8.068], [6.112, 5.949, 8.558], [8.076, 5.873, 12.625], [0.362, 5.243, 14.443], [5.803, 6.758, 11.99], [4.522, 7.508, 20.145], [9.182, -0.312, 19.267], [11.017, -0.395, 23.231], [9.27, 8.988, 22.944], [9.562, 7.484, 18.698], [7.518, 8.666, 24.755], [9.268, 6.265, 22.752], [9.265, 1.015, 22.744], [7.606, 3.676, 19.294], [9.687, 1.437, 15.912], [7.686, 4.008, 17.148], [5.767, 7.519, 24.333], [9.337, 4.96, 19.11], [11.23, -0.219, 20.943], [2.266, 7.521, 24.336], [2.266, 3.742, 22.946], [6.176, 2.294, 18.778], [5.766, 8.99, 22.941], [9.266, 2.266, 24.33], [7.563, 4.978, 21.068], [9.267, 3.74, 22.944], [11.064, 2.327, 20.923], [9.235, 6.441, 20.529], [4.018, 0.974, 24.7], [4.021, 6.225, 24.709], [6.022, 5.045, 18.898], [7.517, 4.854, 23.235], [5.816, -0.29, 19.139], [0.959, 1.34, 16.958], [1.937, 1.982, 18.754], [5.764, 3.741, 22.945], [7.514, 6.226, 24.703], [7.516, 0.974, 24.698], [9.27, 2.367, 19.0], [3.996, 2.282, 20.546], [5.763, 6.266, 22.749], [4.128, -0.268, 21.118], [5.764, 1.015, 22.744], [11.013, 0.973, 24.703], [2.266, 8.99, 22.943], [4.016, -0.395, 23.229], [2.263, 6.268, 22.754], [10.874, 7.566, 20.944], [9.244, 1.103, 20.624], [9.268, 7.518, 24.335], [10.964, 3.644, 19.378], [4.015, 8.667, 24.756], [2.263, 1.018, 22.746], [5.765, 2.266, 24.33], [11.018, 8.665, 24.759], [11.014, 6.223, 24.712], [2.17, 6.346, 20.523], [11.016, 4.856, 23.238], [2.29, 1.234, 20.675], [2.265, 2.268, 24.332], [7.518, -0.397, 23.228], [4.015, 4.856, 23.237], [10.815, 8.94, 19.334], [2.041, 4.945, 19.017], [3.907, 5.144, 21.105], [7.556, 2.317, 20.889], [9.293, 3.424, 15.905], [5.7, 5.932, 20.609], [5.772, 1.333, 20.516], [7.516, 3.414, 24.758], [7.243, 7.45, 20.383], [1.05, -0.518, 17.71], [11.006, 5.058, 21.048], [10.894, 3.493, 17.229], [11.016, 3.413, 24.76], [5.856, 8.937, 20.608], [4.015, 3.414, 24.76], [6.206, 5.622, 15.582], [7.222, 1.84, 12.668], [8.181, 8.642, 13.607], [9.449, 3.948, 11.373], [3.744, 9.133, 17.755], [11.334, 6.188, 17.303], [0.701, 1.53, 13.366], [1.758, 5.651, 15.098], [7.525, 3.202, 14.894], [2.154, 1.321, 15.465], [1.957, 7.636, 18.971], [9.494, 0.129, 11.822], [1.91, 5.04, 10.279], [3.656, 4.358, 14.166], [4.066, 3.54, 18.393], [4.976, 7.778, 14.749], [4.84, 0.837, 15.121], [7.555, 6.829, 17.244], [7.361, -0.231, 21.199], [6.85, 8.905, 16.327], [7.63, 0.247, 17.495]]}, "run_times": ["melt and quench of 2 cells with the learned potential PET-MAD, 64 runs (165 atoms): 2,137 to 5,387 s each on 4 vCPUs (AMD EPYC, Intel Xeon).", "r²SCAN relaxation, 121 runs (165 atoms): 129 to 1,321 s each on 16 vCPUs (AMD EPYC, Intel Xeon).", "HSE06 single point, 4 runs (165 atoms): 450 to 978 s each on 16 vCPUs (AMD EPYC, Intel Xeon)."]}